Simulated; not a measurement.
{"formula": "YAg3Ni4O12", "space_group": "Im-3", "property": "orbital make-up of the electronic states", "method": {"name": "r²SCAN+U (U = 2.4 eV on Ni), with Löwdin's projections of the states", "program": "our DFT code", "known_error": "In our tests on eleven compounds of Cr to Ni, VASP's U, which acts on other orbitals than our DFT code's, gave the d states 1 to 9 points more of the valence edge, in one made the lowest empty state another band's, and moved the d states' centre up by up to 0.4 eV and the anion's p down by up to 0.6 in the five where those were compared, while another choice of orbitals often changes a share by 10 to 60% of itself."}, "notes": ["Our DFT code projects the states on free atoms' orbitals, made orthogonal by Löwdin's method, and our own script averages over energy, so counts and shares are approximate.", "A shell's centre is the mean energy of the middle 80% of its filled states, over all its element's atoms, and its marks are the means around their 10% and 90% points. Its count includes its share of the bonds, so a formally empty shell has one too.", "What a shell has below the lowest energy that is counted, as in the 2s bands of N, O and F, is left out, so its count can be short.", "Energies are from the Fermi level, and states are counted down to −12 eV. A shell may have gaps between its marks, so its centre is a mean and needn't be a level. Weight in a distant band can pull a mark far out, and the centre too.", "The U lowers the filled states of the shell that it acts on and raises the empty ones, so these figures depend on its size.", "Densities of states are of both spins, and are converged to about 5%, except beside narrow peaks and in dips. Those at the Fermi level are averaged over about 0.1 eV, so beside a steep edge they take in its tail.", "The rest of the states lies in shells that aren't named, such as most elements' outer s, or in no orbital, as between the atoms. Most metals' empty p shells aren't projected on, so their neighbours' counts and shares take in part of that weight.", "The d shell of Y is wide enough to take in part of the neighbours' states, so its weight in the filled states and at the Fermi level can be too high.", "The remaining notes are on the crystal's structure and ground state.", "r²SCAN+U can choose the wrong magnetic order, or give one to a crystal that really has none."], "caution": "The crystal's structure or ground state is in some doubt; see the notes after the results.", "structure": {"cell": {"a": 7.373}, "sites": [["Ag", "6b", 0, 0.5, 0.5], ["Y", "2a", 0, 0, 0], ["Ni", "8c", 0.25, 0.25, 0.25], ["O", "24g", 0, 0.1782, 0.2931]], "relaxed_in": "r²SCAN+U (U = 2.4 eV on Ni)", "starting_structure": "a calculated one from the Open Quantum Materials Database"}, "values": {"filled_shells": {"Ag 4d": {"electrons_per_atom": 9.1, "centre_eV": -4.25, "lower_mark_eV": -6.5, "upper_mark_eV": -1.9}, "Y 4d": {"electrons_per_atom": 1.1, "centre_eV": -3.38, "lower_mark_eV": -6.6, "upper_mark_eV": -1.0}, "Ni 3d": {"electrons_per_atom": 8.0, "centre_eV": -3.72, "lower_mark_eV": -6.2, "upper_mark_eV": -1.5}, "O 2p": {"electrons_per_atom": 4.9, "centre_eV": -3.39, "lower_mark_eV": -6.5, "upper_mark_eV": -0.9}}, "states_at_the_fermi_level_per_eV_per_atom": 0.15, "mean_states_per_eV_per_atom_in_ranges_from_the_fermi_level": {"−1.5 to 0 eV": 0.66, "−0.3 to 0 eV": 0.14, "0 to 0.3 eV": 0.16, "0 to 1.5 eV": 0.26}, "shares_at_the_fermi_level_percent": {"O 2p": 63, "Ni 3d": 27, "Ag 4d": 5, "the rest": 5}, "states_at_the_fermi_level_per_eV_per_atom_of_its_element": {"Ag 4d": 0.046, "Y 4d": 0.013, "Ni 3d": 0.2, "O 2p": 0.16}}, "ground_state": {"method": "r²SCAN+U", "program": "our DFT code", "energy_above_hull_meV_per_atom": 0, "magnetic_order": "ferromagnetic"}, "notes_on_the_results": {"notes": ["Within 1.5 eV of the Fermi level the density of states, per eV and atom and averaged over about 0.1 eV, is highest (1.49) at −0.90 eV. Within 1.5 eV of the Fermi level it is lowest (0.12) at +0.50 eV.", "The remaining notes are on the crystal's structure and ground state.", "The Ni ions lie on a symmetry axis and, by a rough count from the net moment, may have their d level partly filled, and no run started from a Jahn–Teller distortion that alternates from ion to ion. So r²SCAN+U could have missed a gap that needs such a distortion, or an order of the orbitals or charges.", "The electrons with a U may settle in several states, and this is the lowest that a search found in this cell.", "The crystal comes out as a metal with its U, which suits insulators: a U favours moments, and an order of charges or orbitals that would open a gap can be missed."]}, "run_times": {"this_property": ["Our DFT code, r²SCAN+U single point with density of states (20 atoms, 7×7×7 k-mesh, 13×13×13 k-mesh for the density of states, spin-polarised): 40 s on 16 vCPUs (AMD EPYC)."]}}